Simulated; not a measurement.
{"series": "A free film of rutile (P4₂/mnm) SnO2 with (110) faces, 4 layers of cations thick, in a 2×1 cell, at its crystal's own lattice, with both faces ended alike", "what_changes": "the ending", "about": "These values are gathered from the members' own records, and the series may have further members that aren't given here. A pair of members is compared in the methods that have both. The methods disagree on it if two put it in opposite orders, each by more than any stated margin, and it's otherwise too close to tell if one is within that margin. Signs are counted likewise. A percentage is null where the mean size is within the margin. Agreement between methods doesn't show that they're right.", "quantities": [{"quantity": "the mean surface energy of its two faces, against free HF at 0 K, in J/m²", "methods_and_checks": ["Single points, in VASP unless another code is named, on r²SCAN+rVV10 structures that the learned potential PET-MAD searched, at 0 K with static nuclei. One-shot HSE06 is HSE06's energy and levels on r²SCAN+rVV10's orbitals, without self-consistency. It hasn't been checked against measurements. A search with twice the effort, from another seed, found a lower form, by over 0.02 J/m², in 3 of 34 films with an ending or moved ions that keep their phase. The largest gain was 0.09 J/m², or 8% of their mean surface energy. The records give the forms so found, but a film with no such start may have missed as much."], "members": [{"member": "2 × (HF taken up) on each face", "r²SCAN+rVV10": -0.118, "r²SCAN": -0.234, "PBEsol": -0.259, "LDA": -0.315, "one-shot HSE06": -0.191}, {"member": "4 × (HF taken up) on each face", "note": "Some of its molecules are on no cation, and its levels depend on how those are turned, so they aren't compared.", "r²SCAN+rVV10": -0.667, "r²SCAN": -0.721, "PBEsol": -0.743, "LDA": -1.012, "one-shot HSE06": -0.61}], "agreement": {"margin": 0.02, "all methods": {"on_each_member's_sign": {"agree": 2, "disagree": 0}, "on_each_pair's_order": {"agree": 1, "disagree": 0}}, "r²SCAN against r²SCAN+rVV10": {"on_each_member's_sign": {"agree": 2, "disagree": 0}, "on_each_pair's_order": {"agree": 1, "disagree": 0}, "mean_difference": -0.085, "mean_absolute_difference_as_percent_of_the_mean_size": 21.7, "mean_absolute_difference_in_changes_between_members_as_percent_of_their_mean_size": 11.3}, "PBEsol against r²SCAN+rVV10": {"on_each_member's_sign": {"agree": 2, "disagree": 0}, "on_each_pair's_order": {"agree": 1, "disagree": 0}, "mean_difference": -0.108, "mean_absolute_difference_as_percent_of_the_mean_size": 27.6, "mean_absolute_difference_in_changes_between_members_as_percent_of_their_mean_size": 11.8}, "LDA against r²SCAN+rVV10": {"on_each_member's_sign": {"agree": 2, "disagree": 0}, "on_each_pair's_order": {"agree": 1, "disagree": 0}, "mean_difference": -0.271, "mean_absolute_difference_as_percent_of_the_mean_size": 69.0, "mean_absolute_difference_in_changes_between_members_as_percent_of_their_mean_size": 27.0}, "one-shot HSE06 against r²SCAN+rVV10": {"on_each_member's_sign": {"agree": 2, "disagree": 0}, "on_each_pair's_order": {"agree": 1, "disagree": 0}, "mean_difference": -0.008, "mean_absolute_difference_as_percent_of_the_mean_size": 16.6, "mean_absolute_difference_in_changes_between_members_as_percent_of_their_mean_size": 23.7}}}, {"quantity": "the film's energy over the compound's usual crystal, against free HF at 0 K, in meV per cation", "methods_and_checks": ["Single points, in VASP unless another code is named, on r²SCAN+rVV10 structures that the learned potential PET-MAD searched, at 0 K with static nuclei. One-shot HSE06 is HSE06's energy and levels on r²SCAN+rVV10's orbitals, without self-consistency. It hasn't been checked against measurements. A search with twice the effort, from another seed, found a lower form, by over 0.02 J/m², in 3 of 34 films with an ending or moved ions that keep their phase. The largest gain was 0.09 J/m², or 8% of their mean surface energy. The records give the forms so found, but a film with no such start may have missed as much."], "members": [{"member": "2 × (HF taken up) on each face", "r²SCAN+rVV10": -39.6, "r²SCAN": -78.3, "PBEsol": -86.7, "LDA": -105.8, "one-shot HSE06": -64.0}, {"member": "4 × (HF taken up) on each face", "note": "Some of its molecules are on no cation, and its levels depend on how those are turned, so they aren't compared.", "r²SCAN+rVV10": -223.7, "r²SCAN": -241.9, "PBEsol": -249.0, "LDA": -339.3, "one-shot HSE06": -204.6}], "agreement": {"margin": 3.0, "all methods": {"on_each_member's_sign": {"agree": 2, "disagree": 0}, "on_each_pair's_order": {"agree": 1, "disagree": 0}}, "r²SCAN against r²SCAN+rVV10": {"on_each_member's_sign": {"agree": 2, "disagree": 0}, "on_each_pair's_order": {"agree": 1, "disagree": 0}, "mean_difference": -28.5, "mean_absolute_difference_as_percent_of_the_mean_size": 21.6, "mean_absolute_difference_in_changes_between_members_as_percent_of_their_mean_size": 11.1}, "PBEsol against r²SCAN+rVV10": {"on_each_member's_sign": {"agree": 2, "disagree": 0}, "on_each_pair's_order": {"agree": 1, "disagree": 0}, "mean_difference": -36.2, "mean_absolute_difference_as_percent_of_the_mean_size": 27.5, "mean_absolute_difference_in_changes_between_members_as_percent_of_their_mean_size": 11.8}, "LDA against r²SCAN+rVV10": {"on_each_member's_sign": {"agree": 2, "disagree": 0}, "on_each_pair's_order": {"agree": 1, "disagree": 0}, "mean_difference": -90.9, "mean_absolute_difference_as_percent_of_the_mean_size": 69.0, "mean_absolute_difference_in_changes_between_members_as_percent_of_their_mean_size": 26.8}, "one-shot HSE06 against r²SCAN+rVV10": {"on_each_member's_sign": {"agree": 2, "disagree": 0}, "on_each_pair's_order": {"agree": 1, "disagree": 0}, "mean_difference": -2.65, "mean_absolute_difference_as_percent_of_the_mean_size": 16.5, "mean_absolute_difference_in_changes_between_members_as_percent_of_their_mean_size": 23.6}}}, {"quantity": "the film's gap, in eV", "methods_and_checks": [{"for": ["2 × (HF taken up) on each face", "4 × (HF taken up) on each face", "2 × (HCl taken up) on each face", "1 × (NH3 taken up) on each face", "2 × (NH3 taken up) on each face", "2 × (O replaced by NH) on each face"], "about": "Single points, in VASP unless another code is named, on r²SCAN+rVV10 structures that the learned potential PET-MAD searched, at 0 K with static nuclei. One-shot HSE06 is HSE06's energy and levels on r²SCAN+rVV10's orbitals, without self-consistency. The crystals' ionisation energies in HSE06, one-shot or self-consistent, against 9 from photoemission on oxides and GaN: 7% off on average (our mark is 10%), and 3 are too large in size; the changes between them are 71% off (mark 50%), and 24 of 27 go the right way. This missed our marks. A search with twice the effort, from another seed, found a lower form, by over 0.02 J/m², in 3 of 34 films with an ending or moved ions that keep their phase. The largest gain was 0.09 J/m², or 8% of their mean surface energy. The records give the forms so found, but a film with no such start may have missed as much. With hydrogen on the faces, the levels depend on which of several nearly tied arrangements is lowest. In 33 of our first 94 watered films with several forms, those within 0.1 eV of each other differed by over 0.5 eV in the vacuum's step, and by up to 1.9 eV, or 30% of an ionisation energy. One-shot gaps are wider than self-consistent ones by 10% in TiO2, 32% in CeO2, and within 5% of them in our other compounds that had both."}, {"for": ["1 × (O replaced by 2 F) on each face", "2 × (O replaced by 2 F) on each face", "1 × (O replaced by 2 Cl) on each face", "1 × (3 O replaced by 2 N) on each face", "2 × (O added as a peroxide) on each face"], "about": "Single points, in VASP unless another code is named, on r²SCAN+rVV10 structures that the learned potential PET-MAD searched, at 0 K with static nuclei. One-shot HSE06 is HSE06's energy and levels on r²SCAN+rVV10's orbitals, without self-consistency. The crystals' ionisation energies in HSE06, one-shot or self-consistent, against 9 from photoemission on oxides and GaN: 7% off on average (our mark is 10%), and 3 are too large in size; the changes between them are 71% off (mark 50%), and 24 of 27 go the right way. This missed our marks. A search with twice the effort, from another seed, found a lower form, by over 0.02 J/m², in 3 of 34 films with an ending or moved ions that keep their phase. The largest gain was 0.09 J/m², or 8% of their mean surface energy. The records give the forms so found, but a film with no such start may have missed as much. One-shot gaps are wider than self-consistent ones by 10% in TiO2, 32% in CeO2, and within 5% of them in our other compounds that had both."}], "members": [{"member": "2 × (HF taken up) on each face", "r²SCAN+rVV10": 2.26, "one-shot HSE06": 3.35}, {"member": "4 × (HF taken up) on each face", "note": "Some of its molecules are on no cation, and its levels depend on how those are turned, so they aren't compared."}, {"member": "2 × (HCl taken up) on each face", "r²SCAN+rVV10": 1.16, "one-shot HSE06": 2.04}, {"member": "1 × (NH3 taken up) on each face", "r²SCAN+rVV10": 1.68, "one-shot HSE06": 2.74}, {"member": "2 × (NH3 taken up) on each face", "r²SCAN+rVV10": 2.21, "one-shot HSE06": 3.29}, {"member": "1 × (O replaced by 2 F) on each face", "r²SCAN+rVV10": 1.64, "one-shot HSE06": 2.7}, {"member": "2 × (O replaced by 2 F) on each face", "r²SCAN+rVV10": 2.12, "one-shot HSE06": 3.23}, {"member": "1 × (O replaced by 2 Cl) on each face", "r²SCAN+rVV10": 1.53, "one-shot HSE06": 2.49}, {"member": "2 × (O replaced by NH) on each face", "r²SCAN+rVV10": 1.37, "one-shot HSE06": 2.32}, {"member": "1 × (3 O replaced by 2 N) on each face", "r²SCAN+rVV10": 0.56, "one-shot HSE06": 1.48}, {"member": "2 × (O added as a peroxide) on each face", "r²SCAN+rVV10": 0.7, "one-shot HSE06": 1.82}], "agreement": {"margin": 0.05, "one-shot HSE06 against r²SCAN+rVV10": {"on_each_member's_sign": {"agree": 10, "disagree": 0}, "on_each_pair's_order": {"agree": 43, "disagree": 0, "too_close_to_tell": 2}, "mean_difference": 1.02, "mean_absolute_difference_as_percent_of_the_mean_size": 67.2, "mean_absolute_difference_in_changes_between_members_as_percent_of_their_mean_size": 14.3}}}, {"quantity": "the crystal's ionisation energy through the film's faces, as their mean, in eV", "methods_and_checks": [{"for": ["2 × (HF taken up) on each face", "4 × (HF taken up) on each face", "2 × (HCl taken up) on each face", "1 × (NH3 taken up) on each face", "2 × (NH3 taken up) on each face", "2 × (O replaced by NH) on each face"], "about": "Single points, in VASP unless another code is named, on r²SCAN+rVV10 structures that the learned potential PET-MAD searched, at 0 K with static nuclei. One-shot HSE06 is HSE06's energy and levels on r²SCAN+rVV10's orbitals, without self-consistency. The crystals' ionisation energies in HSE06, one-shot or self-consistent, against 9 from photoemission on oxides and GaN: 7% off on average (our mark is 10%), and 3 are too large in size; the changes between them are 71% off (mark 50%), and 24 of 27 go the right way. This missed our marks. A search with twice the effort, from another seed, found a lower form, by over 0.02 J/m², in 3 of 34 films with an ending or moved ions that keep their phase. The largest gain was 0.09 J/m², or 8% of their mean surface energy. The records give the forms so found, but a film with no such start may have missed as much. With hydrogen on the faces, the levels depend on which of several nearly tied arrangements is lowest. In 33 of our first 94 watered films with several forms, those within 0.1 eV of each other differed by over 0.5 eV in the vacuum's step, and by up to 1.9 eV, or 30% of an ionisation energy. One-shot gaps are wider than self-consistent ones by 10% in TiO2, 32% in CeO2, and within 5% of them in our other compounds that had both."}, {"for": ["1 × (O replaced by 2 F) on each face", "2 × (O replaced by 2 F) on each face", "1 × (O replaced by 2 Cl) on each face", "1 × (3 O replaced by 2 N) on each face", "2 × (O added as a peroxide) on each face"], "about": "Single points, in VASP unless another code is named, on r²SCAN+rVV10 structures that the learned potential PET-MAD searched, at 0 K with static nuclei. One-shot HSE06 is HSE06's energy and levels on r²SCAN+rVV10's orbitals, without self-consistency. The crystals' ionisation energies in HSE06, one-shot or self-consistent, against 9 from photoemission on oxides and GaN: 7% off on average (our mark is 10%), and 3 are too large in size; the changes between them are 71% off (mark 50%), and 24 of 27 go the right way. This missed our marks. A search with twice the effort, from another seed, found a lower form, by over 0.02 J/m², in 3 of 34 films with an ending or moved ions that keep their phase. The largest gain was 0.09 J/m², or 8% of their mean surface energy. The records give the forms so found, but a film with no such start may have missed as much. One-shot gaps are wider than self-consistent ones by 10% in TiO2, 32% in CeO2, and within 5% of them in our other compounds that had both."}], "members": [{"member": "2 × (HF taken up) on each face", "r²SCAN+rVV10": 8.53, "one-shot HSE06": 9.4}, {"member": "4 × (HF taken up) on each face", "note": "Some of its molecules are on no cation, and its levels depend on how those are turned, so they aren't compared."}, {"member": "2 × (HCl taken up) on each face", "r²SCAN+rVV10": 8.17, "one-shot HSE06": 9.04}, {"member": "1 × (NH3 taken up) on each face", "r²SCAN+rVV10": 6.34, "one-shot HSE06": 7.21}, {"member": "2 × (NH3 taken up) on each face", "r²SCAN+rVV10": 5.59, "one-shot HSE06": 6.46}, {"member": "1 × (O replaced by 2 F) on each face", "r²SCAN+rVV10": 9.12, "one-shot HSE06": 9.99}, {"member": "2 × (O replaced by 2 F) on each face", "r²SCAN+rVV10": 9.88, "one-shot HSE06": 10.75}, {"member": "1 × (O replaced by 2 Cl) on each face", "r²SCAN+rVV10": 8.67, "one-shot HSE06": 9.53}, {"member": "2 × (O replaced by NH) on each face", "r²SCAN+rVV10": 6.65, "one-shot HSE06": 7.52}, {"member": "1 × (3 O replaced by 2 N) on each face", "r²SCAN+rVV10": 7.79, "one-shot HSE06": 8.65}, {"member": "2 × (O added as a peroxide) on each face", "r²SCAN+rVV10": 8.54, "one-shot HSE06": 9.41}], "agreement": {"margin": 0.05, "one-shot HSE06 against r²SCAN+rVV10": {"on_each_member's_sign": {"agree": 10, "disagree": 0}, "on_each_pair's_order": {"agree": 44, "disagree": 0, "too_close_to_tell": 1}, "mean_difference": 0.868, "mean_absolute_difference_as_percent_of_the_mean_size": 10.9, "mean_absolute_difference_in_changes_between_members_as_percent_of_their_mean_size": 0.2}}}, {"quantity": "the energy of the change from the bare film, against free HF at 0 K, in eV for each (HF taken up)", "methods_and_checks": ["Single points, in VASP unless another code is named, on r²SCAN+rVV10 structures that the learned potential PET-MAD searched, at 0 K with static nuclei. One-shot HSE06 is HSE06's energy and levels on r²SCAN+rVV10's orbitals, without self-consistency. It hasn't been checked against measurements. A search with twice the effort, from another seed, found a lower form, by over 0.02 J/m², in 3 of 34 films with an ending or moved ions that keep their phase. The largest gain was 0.09 J/m², or 8% of their mean surface energy. The records give the forms so found, but a film with no such start may have missed as much."], "members": [{"member": "2 × (HF taken up) on each face", "r²SCAN+rVV10": -2.191, "r²SCAN": -2.062, "PBEsol": -1.871, "LDA": -2.229, "one-shot HSE06": -1.886}, {"member": "4 × (HF taken up) on each face", "note": "Some of its molecules are on no cation, and its levels depend on how those are turned, so they aren't compared.", "r²SCAN+rVV10": -1.464, "r²SCAN": -1.358, "PBEsol": -1.26, "LDA": -1.581, "one-shot HSE06": -1.224}], "agreement": {"margin": 0.03, "all methods": {"on_each_member's_sign": {"agree": 2, "disagree": 0}, "on_each_pair's_order": {"agree": 1, "disagree": 0}}, "r²SCAN against r²SCAN+rVV10": {"on_each_member's_sign": {"agree": 2, "disagree": 0}, "on_each_pair's_order": {"agree": 1, "disagree": 0}, "mean_difference": 0.117, "mean_absolute_difference_as_percent_of_the_mean_size": 6.4, "mean_absolute_difference_in_changes_between_members_as_percent_of_their_mean_size": 3.2}, "PBEsol against r²SCAN+rVV10": {"on_each_member's_sign": {"agree": 2, "disagree": 0}, "on_each_pair's_order": {"agree": 1, "disagree": 0}, "mean_difference": 0.262, "mean_absolute_difference_as_percent_of_the_mean_size": 14.3, "mean_absolute_difference_in_changes_between_members_as_percent_of_their_mean_size": 16.0}, "LDA against r²SCAN+rVV10": {"on_each_member's_sign": {"agree": 2, "disagree": 0}, "on_each_pair's_order": {"agree": 1, "disagree": 0}, "mean_difference": -0.0775, "mean_absolute_difference_as_percent_of_the_mean_size": 4.2, "mean_absolute_difference_in_changes_between_members_as_percent_of_their_mean_size": 10.9}, "one-shot HSE06 against r²SCAN+rVV10": {"on_each_member's_sign": {"agree": 2, "disagree": 0}, "on_each_pair's_order": {"agree": 1, "disagree": 0}, "mean_difference": 0.272, "mean_absolute_difference_as_percent_of_the_mean_size": 14.9, "mean_absolute_difference_in_changes_between_members_as_percent_of_their_mean_size": 8.9}}}, {"quantity": "the mean surface stress, in N/m", "methods_and_checks": ["Single points, in VASP unless another code is named, on r²SCAN+rVV10 structures that the learned potential PET-MAD searched, at 0 K with static nuclei. One-shot HSE06 is HSE06's energy and levels on r²SCAN+rVV10's orbitals, without self-consistency. It hasn't been checked against measurements. A search with twice the effort, from another seed, found a lower form, by over 0.02 J/m², in 3 of 34 films with an ending or moved ions that keep their phase. The largest gain was 0.09 J/m², or 8% of their mean surface energy. The records give the forms so found, but a film with no such start may have missed as much."], "members": [{"member": "2 × (HF taken up) on each face", "r²SCAN+rVV10": 1.07}, {"member": "4 × (HF taken up) on each face", "note": "Some of its molecules are on no cation, and its levels depend on how those are turned, so they aren't compared.", "r²SCAN+rVV10": 0.27}, {"member": "2 × (HCl taken up) on each face", "r²SCAN+rVV10": -0.47}, {"member": "1 × (NH3 taken up) on each face", "r²SCAN+rVV10": 1.21}, {"member": "2 × (NH3 taken up) on each face", "r²SCAN+rVV10": -0.08}, {"member": "1 × (O replaced by 2 F) on each face", "r²SCAN+rVV10": 0.75}, {"member": "2 × (O replaced by 2 F) on each face", "r²SCAN+rVV10": 0.54}, {"member": "1 × (O replaced by 2 Cl) on each face", "r²SCAN+rVV10": -0.36}, {"member": "2 × (O replaced by NH) on each face", "r²SCAN+rVV10": 0.85}, {"member": "1 × (3 O replaced by 2 N) on each face", "r²SCAN+rVV10": 0.88}, {"member": "2 × (O added as a peroxide) on each face", "r²SCAN+rVV10": 3.23}]}, {"quantity": "the mean surface energy of its two faces, against free NH3 at 0 K, in J/m²", "methods_and_checks": ["Single points, in VASP unless another code is named, on r²SCAN+rVV10 structures that the learned potential PET-MAD searched, at 0 K with static nuclei. One-shot HSE06 is HSE06's energy and levels on r²SCAN+rVV10's orbitals, without self-consistency. r²SCAN+rVV10's adsorption energies of water, with no vibrations, against 10 heats measured on oxides' powders: 39% off on average (our mark is 25%), and 10 are too large in size; the changes between them are 59% off (mark 50%), and 26 of 33 go the right way. This missed our marks. r²SCAN+rVV10's adsorption energies of water and ammonia, with no vibrations, against 6 from thermal desorption off single faces of TiO2 and MgO: 24% off on average (our mark is 25%), and 5 are too large in size; the changes between them are 40% off (mark 50%), and 6 of 6 go the right way. This met our marks. r²SCAN+rVV10's surface energies with water, against 7 measured on powders: 62% off on average (our mark is 25%), and 0 are too large in size; the changes between them are 92% off (mark 50%), and 13 of 17 go the right way. This missed our marks. A search with twice the effort, from another seed, found a lower form, by over 0.02 J/m², in 3 of 34 films with an ending or moved ions that keep their phase. The largest gain was 0.09 J/m², or 8% of their mean surface energy. The records give the forms so found, but a film with no such start may have missed as much."], "members": [{"member": "1 × (NH3 taken up) on each face", "r²SCAN+rVV10": 0.826, "r²SCAN": 0.679, "PBEsol": 0.524, "LDA": 0.596, "one-shot HSE06": 0.639}, {"member": "2 × (NH3 taken up) on each face", "r²SCAN+rVV10": 0.156, "r²SCAN": 0.086, "PBEsol": -0.043, "LDA": -0.146, "one-shot HSE06": 0.086}], "agreement": {"margin": 0.02, "all methods": {"on_each_member's_sign": {"agree": 1, "disagree": 1}, "on_each_pair's_order": {"agree": 1, "disagree": 0}}, "r²SCAN against r²SCAN+rVV10": {"on_each_member's_sign": {"agree": 2, "disagree": 0}, "on_each_pair's_order": {"agree": 1, "disagree": 0}, "mean_difference": -0.108, "mean_absolute_difference_as_percent_of_the_mean_size": 22.1, "mean_absolute_difference_in_changes_between_members_as_percent_of_their_mean_size": 11.5}, "PBEsol against r²SCAN+rVV10": {"on_each_member's_sign": {"agree": 1, "disagree": 1}, "on_each_pair's_order": {"agree": 1, "disagree": 0}, "mean_difference": -0.25, "mean_absolute_difference_as_percent_of_the_mean_size": 51.0, "mean_absolute_difference_in_changes_between_members_as_percent_of_their_mean_size": 15.4}, "LDA against r²SCAN+rVV10": {"on_each_member's_sign": {"agree": 1, "disagree": 1}, "on_each_pair's_order": {"agree": 1, "disagree": 0}, "mean_difference": -0.266, "mean_absolute_difference_as_percent_of_the_mean_size": 54.2, "mean_absolute_difference_in_changes_between_members_as_percent_of_their_mean_size": 10.7}, "one-shot HSE06 against r²SCAN+rVV10": {"on_each_member's_sign": {"agree": 2, "disagree": 0}, "on_each_pair's_order": {"agree": 1, "disagree": 0}, "mean_difference": -0.128, "mean_absolute_difference_as_percent_of_the_mean_size": 26.2, "mean_absolute_difference_in_changes_between_members_as_percent_of_their_mean_size": 17.5}}}, {"quantity": "the film's energy over the compound's usual crystal, against free NH3 at 0 K, in meV per cation", "methods_and_checks": ["Single points, in VASP unless another code is named, on r²SCAN+rVV10 structures that the learned potential PET-MAD searched, at 0 K with static nuclei. One-shot HSE06 is HSE06's energy and levels on r²SCAN+rVV10's orbitals, without self-consistency. r²SCAN+rVV10's adsorption energies of water, with no vibrations, against 10 heats measured on oxides' powders: 39% off on average (our mark is 25%), and 10 are too large in size; the changes between them are 59% off (mark 50%), and 26 of 33 go the right way. This missed our marks. r²SCAN+rVV10's adsorption energies of water and ammonia, with no vibrations, against 6 from thermal desorption off single faces of TiO2 and MgO: 24% off on average (our mark is 25%), and 5 are too large in size; the changes between them are 40% off (mark 50%), and 6 of 6 go the right way. This met our marks. r²SCAN+rVV10's surface energies with water, against 7 measured on powders: 62% off on average (our mark is 25%), and 0 are too large in size; the changes between them are 92% off (mark 50%), and 13 of 17 go the right way. This missed our marks. A search with twice the effort, from another seed, found a lower form, by over 0.02 J/m², in 3 of 34 films with an ending or moved ions that keep their phase. The largest gain was 0.09 J/m², or 8% of their mean surface energy. The records give the forms so found, but a film with no such start may have missed as much."], "members": [{"member": "1 × (NH3 taken up) on each face", "r²SCAN+rVV10": 277.0, "r²SCAN": 227.5, "PBEsol": 175.7, "LDA": 199.7, "one-shot HSE06": 214.3}, {"member": "2 × (NH3 taken up) on each face", "r²SCAN+rVV10": 52.4, "r²SCAN": 28.8, "PBEsol": -14.3, "LDA": -49.0, "one-shot HSE06": 28.7}], "agreement": {"margin": 3.0, "all methods": {"on_each_member's_sign": {"agree": 1, "disagree": 1}, "on_each_pair's_order": {"agree": 1, "disagree": 0}}, "r²SCAN against r²SCAN+rVV10": {"on_each_member's_sign": {"agree": 2, "disagree": 0}, "on_each_pair's_order": {"agree": 1, "disagree": 0}, "mean_difference": -36.5, "mean_absolute_difference_as_percent_of_the_mean_size": 22.2, "mean_absolute_difference_in_changes_between_members_as_percent_of_their_mean_size": 11.5}, "PBEsol against r²SCAN+rVV10": {"on_each_member's_sign": {"agree": 1, "disagree": 1}, "on_each_pair's_order": {"agree": 1, "disagree": 0}, "mean_difference": -84.0, "mean_absolute_difference_as_percent_of_the_mean_size": 51.0, "mean_absolute_difference_in_changes_between_members_as_percent_of_their_mean_size": 15.4}, "LDA against r²SCAN+rVV10": {"on_each_member's_sign": {"agree": 1, "disagree": 1}, "on_each_pair's_order": {"agree": 1, "disagree": 0}, "mean_difference": -89.4, "mean_absolute_difference_as_percent_of_the_mean_size": 54.3, "mean_absolute_difference_in_changes_between_members_as_percent_of_their_mean_size": 10.7}, "one-shot HSE06 against r²SCAN+rVV10": {"on_each_member's_sign": {"agree": 2, "disagree": 0}, "on_each_pair's_order": {"agree": 1, "disagree": 0}, "mean_difference": -43.2, "mean_absolute_difference_as_percent_of_the_mean_size": 26.2, "mean_absolute_difference_in_changes_between_members_as_percent_of_their_mean_size": 17.4}}}, {"quantity": "the energy of the change from the bare film, against free NH3 at 0 K, in eV for each (NH3 taken up)", "methods_and_checks": ["Single points, in VASP unless another code is named, on r²SCAN+rVV10 structures that the learned potential PET-MAD searched, at 0 K with static nuclei. One-shot HSE06 is HSE06's energy and levels on r²SCAN+rVV10's orbitals, without self-consistency. r²SCAN+rVV10's adsorption energies of water, with no vibrations, against 10 heats measured on oxides' powders: 39% off on average (our mark is 25%), and 10 are too large in size; the changes between them are 59% off (mark 50%), and 26 of 33 go the right way. This missed our marks. r²SCAN+rVV10's adsorption energies of water and ammonia, with no vibrations, against 6 from thermal desorption off single faces of TiO2 and MgO: 24% off on average (our mark is 25%), and 5 are too large in size; the changes between them are 40% off (mark 50%), and 6 of 6 go the right way. This met our marks. r²SCAN+rVV10's surface energies with water, against 7 measured on powders: 62% off on average (our mark is 25%), and 0 are too large in size; the changes between them are 92% off (mark 50%), and 13 of 17 go the right way. This missed our marks. A search with twice the effort, from another seed, found a lower form, by over 0.02 J/m², in 3 of 34 films with an ending or moved ions that keep their phase. The largest gain was 0.09 J/m², or 8% of their mean surface energy. The records give the forms so found, but a film with no such start may have missed as much."], "members": [{"member": "1 × (NH3 taken up) on each face", "r²SCAN+rVV10": -1.85, "r²SCAN": -1.677, "PBEsol": -1.643, "LDA": -2.013, "one-shot HSE06": -1.546}, {"member": "2 × (NH3 taken up) on each face", "r²SCAN+rVV10": -1.824, "r²SCAN": -1.634, "PBEsol": -1.582, "LDA": -2.002, "one-shot HSE06": -1.515}], "agreement": {"margin": 0.03, "all methods": {"on_each_member's_sign": {"agree": 2, "disagree": 0}, "on_each_pair's_order": {"agree": 0, "disagree": 0, "too_close_to_tell": 1}}, "r²SCAN against r²SCAN+rVV10": {"on_each_member's_sign": {"agree": 2, "disagree": 0}, "on_each_pair's_order": {"agree": 0, "disagree": 0, "too_close_to_tell": 1}, "mean_difference": 0.182, "mean_absolute_difference_as_percent_of_the_mean_size": 9.9, "mean_absolute_difference_in_changes_between_members_as_percent_of_their_mean_size": null}, "PBEsol against r²SCAN+rVV10": {"on_each_member's_sign": {"agree": 2, "disagree": 0}, "on_each_pair's_order": {"agree": 0, "disagree": 0, "too_close_to_tell": 1}, "mean_difference": 0.225, "mean_absolute_difference_as_percent_of_the_mean_size": 12.2, "mean_absolute_difference_in_changes_between_members_as_percent_of_their_mean_size": null}, "LDA against r²SCAN+rVV10": {"on_each_member's_sign": {"agree": 2, "disagree": 0}, "on_each_pair's_order": {"agree": 0, "disagree": 0, "too_close_to_tell": 1}, "mean_difference": -0.17, "mean_absolute_difference_as_percent_of_the_mean_size": 9.3, "mean_absolute_difference_in_changes_between_members_as_percent_of_their_mean_size": null}, "one-shot HSE06 against r²SCAN+rVV10": {"on_each_member's_sign": {"agree": 2, "disagree": 0}, "on_each_pair's_order": {"agree": 0, "disagree": 0, "too_close_to_tell": 1}, "mean_difference": 0.307, "mean_absolute_difference_as_percent_of_the_mean_size": 16.7, "mean_absolute_difference_in_changes_between_members_as_percent_of_their_mean_size": null}}}, {"quantity": "the mean surface energy of its two faces, against free HF and H2O at 0 K, in J/m²", "methods_and_checks": ["Single points, in VASP unless another code is named, on r²SCAN+rVV10 structures that the learned potential PET-MAD searched, at 0 K with static nuclei. One-shot HSE06 is HSE06's energy and levels on r²SCAN+rVV10's orbitals, without self-consistency. It hasn't been checked against measurements. A search with twice the effort, from another seed, found a lower form, by over 0.02 J/m², in 3 of 34 films with an ending or moved ions that keep their phase. The largest gain was 0.09 J/m², or 8% of their mean surface energy. The records give the forms so found, but a film with no such start may have missed as much."], "members": [{"member": "1 × (O replaced by 2 F) on each face", "r²SCAN+rVV10": 0.693, "r²SCAN": 0.51, "PBEsol": 0.462, "LDA": 0.575, "one-shot HSE06": 0.481}, {"member": "2 × (O replaced by 2 F) on each face", "r²SCAN+rVV10": 0.054, "r²SCAN": -0.096, "PBEsol": -0.038, "LDA": -0.023, "one-shot HSE06": -0.05}], "agreement": {"margin": 0.02, "all methods": {"on_each_member's_sign": {"agree": 1, "disagree": 1}, "on_each_pair's_order": {"agree": 1, "disagree": 0}}, "r²SCAN against r²SCAN+rVV10": {"on_each_member's_sign": {"agree": 1, "disagree": 1}, "on_each_pair's_order": {"agree": 1, "disagree": 0}, "mean_difference": -0.166, "mean_absolute_difference_as_percent_of_the_mean_size": 44.6, "mean_absolute_difference_in_changes_between_members_as_percent_of_their_mean_size": 5.2}, "PBEsol against r²SCAN+rVV10": {"on_each_member's_sign": {"agree": 1, "disagree": 1}, "on_each_pair's_order": {"agree": 1, "disagree": 0}, "mean_difference": -0.161, "mean_absolute_difference_as_percent_of_the_mean_size": 43.2, "mean_absolute_difference_in_changes_between_members_as_percent_of_their_mean_size": 21.8}, "LDA against r²SCAN+rVV10": {"on_each_member's_sign": {"agree": 1, "disagree": 1}, "on_each_pair's_order": {"agree": 1, "disagree": 0}, "mean_difference": -0.0975, "mean_absolute_difference_as_percent_of_the_mean_size": 26.1, "mean_absolute_difference_in_changes_between_members_as_percent_of_their_mean_size": 6.4}, "one-shot HSE06 against r²SCAN+rVV10": {"on_each_member's_sign": {"agree": 1, "disagree": 1}, "on_each_pair's_order": {"agree": 1, "disagree": 0}, "mean_difference": -0.158, "mean_absolute_difference_as_percent_of_the_mean_size": 42.3, "mean_absolute_difference_in_changes_between_members_as_percent_of_their_mean_size": 16.9}}}, {"quantity": "the film's energy over the compound's usual crystal, against free HF and H2O at 0 K, in meV per cation", "methods_and_checks": ["Single points, in VASP unless another code is named, on r²SCAN+rVV10 structures that the learned potential PET-MAD searched, at 0 K with static nuclei. One-shot HSE06 is HSE06's energy and levels on r²SCAN+rVV10's orbitals, without self-consistency. It hasn't been checked against measurements. A search with twice the effort, from another seed, found a lower form, by over 0.02 J/m², in 3 of 34 films with an ending or moved ions that keep their phase. The largest gain was 0.09 J/m², or 8% of their mean surface energy. The records give the forms so found, but a film with no such start may have missed as much."], "members": [{"member": "1 × (O replaced by 2 F) on each face", "r²SCAN+rVV10": 232.4, "r²SCAN": 171.1, "PBEsol": 154.9, "LDA": 192.7, "one-shot HSE06": 161.2}, {"member": "2 × (O replaced by 2 F) on each face", "r²SCAN+rVV10": 18.0, "r²SCAN": -32.1, "PBEsol": -12.7, "LDA": -7.8, "one-shot HSE06": -16.9}], "agreement": {"margin": 3.0, "all methods": {"on_each_member's_sign": {"agree": 1, "disagree": 1}, "on_each_pair's_order": {"agree": 1, "disagree": 0}}, "r²SCAN against r²SCAN+rVV10": {"on_each_member's_sign": {"agree": 1, "disagree": 1}, "on_each_pair's_order": {"agree": 1, "disagree": 0}, "mean_difference": -55.7, "mean_absolute_difference_as_percent_of_the_mean_size": 44.5, "mean_absolute_difference_in_changes_between_members_as_percent_of_their_mean_size": 5.2}, "PBEsol against r²SCAN+rVV10": {"on_each_member's_sign": {"agree": 1, "disagree": 1}, "on_each_pair's_order": {"agree": 1, "disagree": 0}, "mean_difference": -54.1, "mean_absolute_difference_as_percent_of_the_mean_size": 43.2, "mean_absolute_difference_in_changes_between_members_as_percent_of_their_mean_size": 21.8}, "LDA against r²SCAN+rVV10": {"on_each_member's_sign": {"agree": 1, "disagree": 1}, "on_each_pair's_order": {"agree": 1, "disagree": 0}, "mean_difference": -32.8, "mean_absolute_difference_as_percent_of_the_mean_size": 26.2, "mean_absolute_difference_in_changes_between_members_as_percent_of_their_mean_size": 6.5}, "one-shot HSE06 against r²SCAN+rVV10": {"on_each_member's_sign": {"agree": 1, "disagree": 1}, "on_each_pair's_order": {"agree": 1, "disagree": 0}, "mean_difference": -53.1, "mean_absolute_difference_as_percent_of_the_mean_size": 42.4, "mean_absolute_difference_in_changes_between_members_as_percent_of_their_mean_size": 16.9}}}, {"quantity": "the energy of the change from the bare film, against free HF and H2O at 0 K, in eV for each (O replaced by 2 F)", "methods_and_checks": ["Single points, in VASP unless another code is named, on r²SCAN+rVV10 structures that the learned potential PET-MAD searched, at 0 K with static nuclei. One-shot HSE06 is HSE06's energy and levels on r²SCAN+rVV10's orbitals, without self-consistency. It hasn't been checked against measurements. A search with twice the effort, from another seed, found a lower form, by over 0.02 J/m², in 3 of 34 films with an ending or moved ions that keep their phase. The largest gain was 0.09 J/m², or 8% of their mean surface energy. The records give the forms so found, but a film with no such start may have missed as much."], "members": [{"member": "1 × (O replaced by 2 F) on each face", "r²SCAN+rVV10": -2.207, "r²SCAN": -2.129, "PBEsol": -1.81, "LDA": -2.07, "one-shot HSE06": -1.971}, {"member": "2 × (O replaced by 2 F) on each face", "r²SCAN+rVV10": -1.961, "r²SCAN": -1.877, "PBEsol": -1.575, "LDA": -1.837, "one-shot HSE06": -1.698}], "agreement": {"margin": 0.03, "all methods": {"on_each_member's_sign": {"agree": 2, "disagree": 0}, "on_each_pair's_order": {"agree": 1, "disagree": 0}}, "r²SCAN against r²SCAN+rVV10": {"on_each_member's_sign": {"agree": 2, "disagree": 0}, "on_each_pair's_order": {"agree": 1, "disagree": 0}, "mean_difference": 0.081, "mean_absolute_difference_as_percent_of_the_mean_size": 3.9, "mean_absolute_difference_in_changes_between_members_as_percent_of_their_mean_size": 2.4}, "PBEsol against r²SCAN+rVV10": {"on_each_member's_sign": {"agree": 2, "disagree": 0}, "on_each_pair's_order": {"agree": 1, "disagree": 0}, "mean_difference": 0.391, "mean_absolute_difference_as_percent_of_the_mean_size": 18.8, "mean_absolute_difference_in_changes_between_members_as_percent_of_their_mean_size": 4.5}, "LDA against r²SCAN+rVV10": {"on_each_member's_sign": {"agree": 2, "disagree": 0}, "on_each_pair's_order": {"agree": 1, "disagree": 0}, "mean_difference": 0.131, "mean_absolute_difference_as_percent_of_the_mean_size": 6.3, "mean_absolute_difference_in_changes_between_members_as_percent_of_their_mean_size": 5.3}, "one-shot HSE06 against r²SCAN+rVV10": {"on_each_member's_sign": {"agree": 2, "disagree": 0}, "on_each_pair's_order": {"agree": 1, "disagree": 0}, "mean_difference": 0.249, "mean_absolute_difference_as_percent_of_the_mean_size": 12.0, "mean_absolute_difference_in_changes_between_members_as_percent_of_their_mean_size": 11.0}}}, {"quantity": "the mean surface energy of its two faces, against free NH3 and H2O at 0 K, in J/m²", "methods_and_checks": ["Single points, in VASP unless another code is named, on r²SCAN+rVV10 structures that the learned potential PET-MAD searched, at 0 K with static nuclei. One-shot HSE06 is HSE06's energy and levels on r²SCAN+rVV10's orbitals, without self-consistency. It hasn't been checked against measurements. A search with twice the effort, from another seed, found a lower form, by over 0.02 J/m², in 3 of 34 films with an ending or moved ions that keep their phase. The largest gain was 0.09 J/m², or 8% of their mean surface energy. The records give the forms so found, but a film with no such start may have missed as much."], "members": [{"member": "2 × (O replaced by NH) on each face", "r²SCAN+rVV10": 1.695, "r²SCAN": 1.509, "PBEsol": 1.263, "LDA": 1.449, "one-shot HSE06": 1.353}, {"member": "1 × (3 O replaced by 2 N) on each face", "r²SCAN+rVV10": 2.887, "r²SCAN": 2.647, "PBEsol": 2.299, "LDA": 2.626, "one-shot HSE06": 2.403}], "agreement": {"margin": 0.02, "all methods": {"on_each_member's_sign": {"agree": 2, "disagree": 0}, "on_each_pair's_order": {"agree": 1, "disagree": 0}}, "r²SCAN against r²SCAN+rVV10": {"on_each_member's_sign": {"agree": 2, "disagree": 0}, "on_each_pair's_order": {"agree": 1, "disagree": 0}, "mean_difference": -0.213, "mean_absolute_difference_as_percent_of_the_mean_size": 9.3, "mean_absolute_difference_in_changes_between_members_as_percent_of_their_mean_size": 4.5}, "PBEsol against r²SCAN+rVV10": {"on_each_member's_sign": {"agree": 2, "disagree": 0}, "on_each_pair's_order": {"agree": 1, "disagree": 0}, "mean_difference": -0.51, "mean_absolute_difference_as_percent_of_the_mean_size": 22.3, "mean_absolute_difference_in_changes_between_members_as_percent_of_their_mean_size": 13.1}, "LDA against r²SCAN+rVV10": {"on_each_member's_sign": {"agree": 2, "disagree": 0}, "on_each_pair's_order": {"agree": 1, "disagree": 0}, "mean_difference": -0.254, "mean_absolute_difference_as_percent_of_the_mean_size": 11.1, "mean_absolute_difference_in_changes_between_members_as_percent_of_their_mean_size": 1.3}, "one-shot HSE06 against r²SCAN+rVV10": {"on_each_member's_sign": {"agree": 2, "disagree": 0}, "on_each_pair's_order": {"agree": 1, "disagree": 0}, "mean_difference": -0.413, "mean_absolute_difference_as_percent_of_the_mean_size": 18.0, "mean_absolute_difference_in_changes_between_members_as_percent_of_their_mean_size": 11.9}}}, {"quantity": "the film's energy over the compound's usual crystal, against free NH3 and H2O at 0 K, in meV per cation", "methods_and_checks": ["Single points, in VASP unless another code is named, on r²SCAN+rVV10 structures that the learned potential PET-MAD searched, at 0 K with static nuclei. One-shot HSE06 is HSE06's energy and levels on r²SCAN+rVV10's orbitals, without self-consistency. It hasn't been checked against measurements. A search with twice the effort, from another seed, found a lower form, by over 0.02 J/m², in 3 of 34 films with an ending or moved ions that keep their phase. The largest gain was 0.09 J/m², or 8% of their mean surface energy. The records give the forms so found, but a film with no such start may have missed as much."], "members": [{"member": "2 × (O replaced by NH) on each face", "r²SCAN+rVV10": 568.5, "r²SCAN": 506.2, "PBEsol": 423.6, "LDA": 486.0, "one-shot HSE06": 453.7}, {"member": "1 × (3 O replaced by 2 N) on each face", "r²SCAN+rVV10": 968.2, "r²SCAN": 887.7, "PBEsol": 770.9, "LDA": 880.6, "one-shot HSE06": 805.7}], "agreement": {"margin": 3.0, "all methods": {"on_each_member's_sign": {"agree": 2, "disagree": 0}, "on_each_pair's_order": {"agree": 1, "disagree": 0}}, "r²SCAN against r²SCAN+rVV10": {"on_each_member's_sign": {"agree": 2, "disagree": 0}, "on_each_pair's_order": {"agree": 1, "disagree": 0}, "mean_difference": -71.4, "mean_absolute_difference_as_percent_of_the_mean_size": 9.3, "mean_absolute_difference_in_changes_between_members_as_percent_of_their_mean_size": 4.6}, "PBEsol against r²SCAN+rVV10": {"on_each_member's_sign": {"agree": 2, "disagree": 0}, "on_each_pair's_order": {"agree": 1, "disagree": 0}, "mean_difference": -171.0, "mean_absolute_difference_as_percent_of_the_mean_size": 22.3, "mean_absolute_difference_in_changes_between_members_as_percent_of_their_mean_size": 13.1}, "LDA against r²SCAN+rVV10": {"on_each_member's_sign": {"agree": 2, "disagree": 0}, "on_each_pair's_order": {"agree": 1, "disagree": 0}, "mean_difference": -85.1, "mean_absolute_difference_as_percent_of_the_mean_size": 11.1, "mean_absolute_difference_in_changes_between_members_as_percent_of_their_mean_size": 1.3}, "one-shot HSE06 against r²SCAN+rVV10": {"on_each_member's_sign": {"agree": 2, "disagree": 0}, "on_each_pair's_order": {"agree": 1, "disagree": 0}, "mean_difference": -139.0, "mean_absolute_difference_as_percent_of_the_mean_size": 18.0, "mean_absolute_difference_in_changes_between_members_as_percent_of_their_mean_size": 11.9}}}]}